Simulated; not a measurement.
{"material": "A monolayer of CuLaP₂Se₆, of CuInP₂S₆'s type", "series": ["Monolayers of CuInP₂S₆'s type, with X, La and Se: the element X changes", "Monolayers of CuInP₂S₆'s type, with Cu, X and Se: the element X changes", "Monolayers of CuInP₂S₆'s type, with Cu, La and X: the element X changes"], "method": "Plane-wave PAW DFT in VASP, with static nuclei and a dipole correction, for a free-standing layer. It's relaxed in r²SCAN+rVV10 at 600 eV and 6×6 k-points, and everything is relaxed again in each of r²SCAN, PBEsol and LDA. The polar form's lattice is relaxed. HSE06 gives single points on the r²SCAN+rVV10 structures, at 450 eV and 3×3 k-points. Levels are generalised Kohn–Sham ones, on the mesh and the lines of symmetry, or for HSE06 on its mesh and at the main method's edges and valleys. Spin–orbit coupling is left out unless it's named, and starts with spin were tried in r²SCAN+rVV10. The layer's type of structure is assumed, and it may never have been made in that form. The polar form is tested by shaking it and relaxing it again without symmetry, in one cell. A reversal is the same in every cell, on the polar form's lattice. Its path is a climbing-image elastic band without symmetry, by way of the lowest of several forms that lie midway between the polarities. Any other of those that lies under that band's top gets a band too, and the lowest top, to within 1%, is the barrier. It's tested for a lower way beside it, by its curvatures or, if it's a midway form, by a shake. HSE06's barrier is only the highest of its energies at the summits and wells of r²SCAN+rVV10's path, and not its own saddle's. Real layers switch by nuclei and moving walls, so the barrier gives no coercive field or Curie temperature. The FFT grids are set by hand, so that compared runs share them, and VASP warns wherever one is under its accurate size.", "definitions": "The cell is hexagonal, with 10 atoms. The polar shift is the height of the mobile ion (Cu or Ag) over the middle of the chalcogens' two planes. The potential's step is the electrostatic potential in the vacuum above less that below, and so is positive where the dipole points up. An electron's vacuum level is that much higher below than above. The polarisation is the dipole per area, which is ε₀ times the step. The barrier is the top of the path over the polar form, with that form's lattice held.", "known_errors": ["Against measurements, r²SCAN+rVV10's mean absolute error, as a share of their mean, is 0.4% for lattice constants (16 values; 8% in changes between like cases, with 15 of 16 the right way; mark met); 21% for polar displacements in the types of NbOI₂ and CuInP₂S₆ (8 values, mostly too low; 33% in changes between like cases, with 5 of 5 the right way; mark missed); 5% for the metals' pairing in NbOI₂'s type (3 values, mostly too high; 16% in changes between like cases, with 3 of 3 the right way; mark met); and it's right on whether one cell is polar, antipolar or centred for 17 of 17 compounds (mark met). The marks are our own, and were set beforehand. Nearly all those measurements are of bulk crystals, and some at room temperature. They don't include the lattices of SnS, SnSe, GeS or GeSe, on which the methods differ far more.", "Polarisations and barriers weren't checked against measurements. In an early sample of these monolayers, r²SCAN+rVV10's barriers differ from the RPA's by 4.6% (4 cases, mostly above, and 8% at worst). A barrier depends steeply on the lattice. Repeats with other shakes and four times the search found no lower form, and moved the relaxed barriers by up to 0.2 meV a cell in SnS, GeSe and In₂Se₃, and 2.5 meV (0.9%) in CuInP₂S₆.", "In an early sample, Quantum ESPRESSO differs from VASP by 0.1% (2 cases, mostly below, and 0.8% at worst) in the polarisation, and 3.0% (2 cases, and 47% at worst) in the barrier. Each such percentage is the sum of the differences' sizes over the sum of the values'. A later case can differ by more than the sample's worst.", "Band edges and gaps weren't checked against measurements. These methods' gaps, HSE06's included, are usually under a free layer's quasiparticle gap."], "verdict": {"r²SCAN+rVV10": "The polar form is a local minimum.", "r²SCAN": "The polar form is a local minimum.", "PBEsol": "The polar form is a local minimum.", "LDA": "The polar form is a local minimum.", "methods_agree_on_whether_it_has_a_stable_polar_form": "yes", "lower_forms": "Another form, listed below or met on the path of reversal, lies under it by at least 194 meV a cell in r²SCAN+rVV10, 166 meV a cell in r²SCAN, 259 meV a cell in PBEsol and 292 meV a cell in LDA."}, "form_relaxed_from_a_polar_start": {"r²SCAN+rVV10": {"lattice_A": [6.601], "thickness_A": 3.54, "polar_shift_A": 1.247}, "r²SCAN": {"lattice_A": [6.634], "thickness_A": 3.55, "polar_shift_A": 1.289}, "PBEsol": {"lattice_A": [6.529], "thickness_A": 3.49, "polar_shift_A": 1.191}, "LDA": {"lattice_A": [6.471], "thickness_A": 3.46, "polar_shift_A": 1.212}, "r²SCAN+rVV10_bonds_A": ["La: 3 Se at 3.00, 3 Se at 3.10", "Cu: 3 Se at 2.39, 3 Se at 3.57"], "polarisation_pC_per_m": {"r²SCAN+rVV10": 0.16, "r²SCAN": 0.44, "PBEsol": -0.65, "LDA": -1.02, "HSE06": 0.14}, "potential's_step_V": {"r²SCAN+rVV10": 0.018, "r²SCAN": 0.05, "PBEsol": -0.073, "LDA": -0.115, "HSE06": 0.016}, "gap_eV": {"r²SCAN+rVV10": 1.781, "r²SCAN": 1.805, "PBEsol": 1.477, "PBEsol with spin–orbit coupling": 1.443, "LDA": 1.477, "HSE06": 2.471}, "valence_and_conduction_edges_against_the_vacuum_above_eV": {"r²SCAN+rVV10": [-5.879, -4.098], "r²SCAN": [-5.888, -4.083], "PBEsol": [-5.662, -4.185], "PBEsol with spin–orbit coupling": [-5.626, -4.183], "LDA": [-5.863, -4.386], "HSE06": [-6.397, -3.926]}, "their_places": {"r²SCAN+rVV10": ["Γ", "K"], "PBEsol with spin–orbit coupling": ["Γ", "K"], "HSE06": ["Γ", "K"]}}, "other_forms'_energies_on_that_lattice_meV_per_cell": {"with no polar shift": {"r²SCAN+rVV10": 140.41, "r²SCAN": 165.62, "PBEsol": 128.44, "LDA": 136.44, "HSE06": 149.71}, "with the mobile ion in the middle plane, moved towards the other metal": {"r²SCAN+rVV10": 112.2, "r²SCAN": 125.2, "PBEsol": 122.95, "LDA": 135.45}, "with the mobile ion in the middle plane, moved towards the phosphorus": {"r²SCAN+rVV10": 108.67, "r²SCAN": 124.69, "PBEsol": 116.15, "LDA": 132.37}, "antipolar, with alternate rows of cells reversed": {"r²SCAN+rVV10": -193.5, "r²SCAN": -166.0, "PBEsol": -259.0, "LDA": -292.4}}, "other_forms'_energies_on_their_own_lattices_meV_per_cell": {"with no polar shift": {"r²SCAN+rVV10": 140.58, "r²SCAN": 165.75, "PBEsol": 128.47, "LDA": 136.56}}, "reversal_with_the_lattice_held": {"barrier_meV_per_cell": {"r²SCAN+rVV10": 108.67, "r²SCAN": 124.69, "PBEsol": 116.15, "LDA": 132.37, "HSE06": 148.58}, "methods_agree_that_the_top_is_above_the_polar_form": "yes", "route": {"r²SCAN+rVV10": "By the form with the mobile ion in the middle plane, moved towards the phosphorus, which is its top to within 0.5 meV.", "r²SCAN": "By the form with the mobile ion in the middle plane, moved towards the phosphorus, which is its top to within 0.5 meV.", "PBEsol": "By the form with the mobile ion in the middle plane, moved towards the phosphorus, which is its top to within 0.5 meV.", "LDA": "By the form with the mobile ion in the middle plane, moved towards the phosphorus, which is its top to within 0.5 meV."}, "r²SCAN+rVV10_path": {"note": "The second half is the first one's image.", "distance_over_all_atoms_A": [0.0, 0.27, 0.55, 0.86, 1.18, 1.46, 1.74], "energy_meV_per_cell": [0.0, 17.0, 53.5, 88.7, 106.1, 108.7, 108.7], "polar_shift_A": [1.25, 1.01, 0.78, 0.54, 0.32, 0.15, 0.0], "potential's_step_V": [0.02, 0.03, 0.02, -0.02, -0.04, -0.05, 0.0], "bonds_at_the_top_A": ["Cu: 2 Se at 2.44, 2 Se at 2.65, 2 Se at 3.17", "La: 2 Se at 3.02, 2 Se at 3.05, 2 Se at 3.06"], "largest_force_left_at_the_top_eV_per_A": 0.001}}, "other_forms_in_larger_cells": {"search": "The learned potential PET-MAD relaxed 96 shaken starts in cells of 1×1, 2×1 and 1×2, on the polar form's lattice. r²SCAN+rVV10 then roughly relaxed its lowest other forms, which can lead back to one that is listed above.", "r²SCAN+rVV10": [{"cell": "2×1", "energy_over_the_polar_form_meV_per_cell": -193.0, "space_group_within_0.1_A": "P2_1", "size_of_its_step_V": 0.0, "thickness_A": 4.83}, {"cell": "1×2", "energy_over_the_polar_form_meV_per_cell": -185.0, "space_group_within_0.1_A": "P1", "size_of_its_step_V": 0.35, "thickness_A": 4.53}]}, "r²SCAN+rVV10_structure_relaxed_from_a_polar_start": {"cell_A": [[5.717, -3.3007, 0.0], [5.717, 3.3007, 0.0], [0.0, 0.0, 18.0]], "fractional_positions": {"Cu": "0.3333 0.3333 0.5691", "La": "0.6667 0.6667 0.4746", "P": "0.0000 0.0000 0.5587; 0.0000 0.0000 0.4326", "Se": "0.9831 0.3275 0.5981; 0.6488 0.2678 0.4015; 0.6894 0.9831 0.5981; 0.0834 0.6488 0.4015; 0.3275 0.6894 0.5981; 0.2678 0.0834 0.4015"}}, "run_times": ["r²SCAN+rVV10 relaxation in VASP, 9 runs (10 atoms): 467 to 3,271 s each on 16 vCPUs (AMD EPYC, Intel Xeon).", "r²SCAN+rVV10 single point and bands in VASP (10 atoms): 299 s on 32 vCPUs (AMD EPYC).", "r²SCAN+rVV10 relaxation in VASP, 12 runs (10 to 20 atoms): 582 to 3,719 s each on 32 vCPUs (AMD EPYC, Intel Xeon).", "r²SCAN+rVV10 elastic band in VASP, 3 runs (10 atoms): 1,479 to 2,832 s each on 32 vCPUs (AMD EPYC).", "r²SCAN relaxation in VASP, 6 runs (10 atoms): 519 to 1,811 s each on 16 vCPUs (AMD EPYC, Intel Xeon).", "r²SCAN single point and bands in VASP (10 atoms): 185 s on 32 vCPUs (AMD EPYC).", "r²SCAN relaxation in VASP, 8 runs (10 to 20 atoms): 174 to 2,677 s each on 32 vCPUs (AMD EPYC, Intel Xeon).", "r²SCAN elastic band in VASP, 2 runs (10 atoms): 1,633 to 1,911 s each on 32 vCPUs (AMD EPYC).", "PBEsol relaxation in VASP, 3 runs (10 atoms): 414 to 1,582 s each on 8 vCPUs (AMD EPYC, Intel Xeon).", "PBEsol single point and bands in VASP (10 atoms): 233 s on 16 vCPUs (AMD EPYC).", "PBEsol single point and bands with spin–orbit coupling in VASP (10 atoms): 1,092 s on 32 vCPUs (AMD EPYC).", "PBEsol relaxation in VASP, 4 runs (10 atoms): 856 to 1,121 s each on 16 vCPUs (AMD EPYC).", "PBEsol elastic band in VASP, 2 runs (10 atoms): 828 to 1,822 s each on 32 vCPUs (AMD EPYC).", "PBEsol relaxation in VASP, 3 runs (20 atoms): 162 to 1,820 s each on 32 vCPUs (AMD EPYC).", "LDA relaxation in VASP, 3 runs (10 atoms): 500 to 1,250 s each on 8 vCPUs (AMD EPYC).", "LDA single point and bands in VASP (10 atoms): 168 s on 16 vCPUs (AMD EPYC).", "LDA relaxation in VASP, 4 runs (10 atoms): 802 to 1,501 s each on 16 vCPUs (AMD EPYC, Intel Xeon).", "LDA elastic band in VASP (10 atoms): 1,384 s on 32 vCPUs (AMD EPYC).", "LDA relaxation in VASP, 3 runs (20 atoms): 201 to 1,861 s each on 32 vCPUs (AMD EPYC).", "HSE06 single point in VASP, 3 runs (10 atoms): 387 to 477 s each on 32 vCPUs (AMD EPYC, Intel Xeon).", "r²SCAN+rVV10 single points with spin in VASP, 2 runs (10 atoms): 619 to 767 s each on 16 vCPUs (AMD EPYC).", "a search for other forms with the learned potential PET-MAD (20 atoms): 227 s on 16 vCPUs (AMD EPYC).", "r²SCAN+rVV10 single points in VASP, 2 runs (20 atoms): 324 to 489 s each on 32 vCPUs (AMD EPYC, Intel Xeon)."]}